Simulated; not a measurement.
{"formula": "VCrGa", "space_group": "C2/m", "property": "magnetic ground state among collinear orders", "method": {"name": "r²SCAN", "program": "dft", "known_error": "On metals of V to Ni other than oxides and halides in our tests, it told rightly whether a magnet has a net moment or is an antiferromagnet in 82 of 96, made strong magnets' net moments 14% too large on average, and gave moments to 13 of 22 that have no magnetic order. Its competing phases and elements may have used any of our builds. Put on one zero, their energies agreed within 0.13 meV per atom in nine of ten, but about one magnetic run in fifty ended in another state."}, "notes": ["The moments are spins alone, and a site's is that within a sphere whose radius is about 0.4 of its atom's shortest bond.", "r²SCAN puts the magnetic metals Cr, Fe and Co too low in energy beside many of their compounds, so one that has been made can seem unstable, most of all where that element is among its competing phases.", "Plain r²SCAN's moments in the antiferromagnetic metals that we tested were about right where the measured ones are large, but 1 to 2 μB too high where those are about 2 μB or less. Plain r²SCAN also gives moments, small or large, to many metals that have no magnetic order."], "caution": "Some of these results are doubtful; see the notes after them.", "values": {"magnetic_order": "antiferromagnetic", "kind_of_order_is_decided_in_this_method": true, "net_moment_μB_per_formula_unit": 0.0, "site_moments_μB": {"V": [1.37, -1.37], "Cr": [1.77, -1.77]}, "list_of_orders": [{"order": "the ground state's order (spins opposed in all of the Cr–Cr pairs at 2.49 Å, all of the Cr–V pairs at 2.52 Å, all of the V–V pairs at 2.58 Å and all of the Cr–V pairs at 2.59 Å)", "energy_meV_per_magnetic_atom": -74}, {"order": "spins opposed in all of the Cr–Cr pairs at 2.49 Å, all of the Cr–V pairs at 2.52 Å, none of the V–V pairs at 2.58 Å and all of the Cr–V pairs at 2.59 Å (0.6 μB on V and 0.9 μB on Cr)", "energy_meV_per_magnetic_atom": -5.4}, {"order": "spins opposed in all of the Cr–Cr pairs at 2.49 Å, all of the Cr–V pairs at 2.52 Å, all of the V–V pairs at 2.58 Å and none of the Cr–V pairs at 2.59 Å (0.5 μB on V and 0.8 μB on Cr)", "energy_meV_per_magnetic_atom": -3.2}, {"order": "Cr opposed to V (spins opposed in none of the Cr–Cr pairs at 2.49 Å, all of the Cr–V pairs at 2.52 Å, none of the V–V pairs at 2.58 Å and all of the Cr–V pairs at 2.59 Å) (0.2 μB on V and 0.2 μB on Cr)", "energy_meV_per_magnetic_atom": 0}]}, "structure": {"cell": {"a": 8.993, "b": 4.216, "c": 5.208, "beta": 125.5}, "sites": [["V", "4i", 0.1704, 0, 0.1087], ["Cr", "4i", 0.1638, 0, 0.599], ["Ga", "4i", 0.4973, 0, 0.7484]], "relaxed_in": "r²SCAN", "starting_structure": "a calculated one from the Alexandria database"}, "ground_state": {"method": "r²SCAN", "program": "dft", "energy_above_hull_meV_per_atom": 98}, "notes_on_the_results": {"notes": ["By their coarse meshes of k-points, the list's energies can be several meV off.", "The crystal lies 98 meV per atom above another structure of this formula, one from Alexandria in space group I4mm.", "Spins are opposed in all of the Cr–Cr pairs at 2.49 Å and in all of the Cr–V pairs at 2.52 Å. The spins form alternating (101) layers, 1.5 Å apart.", "This is the lowest state found from 26 collinear starts. The list's distances and energies, per V or Cr atom, are from rougher runs with fewer k-points, on one structure close to the final one. With the two compared states relaxed and with the full k-points, this state lies 47 meV per V or Cr atom below the state without moments."]}}